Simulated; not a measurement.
{"material": "amorphous Al₂SiO₅", "defect": "Nb in place of Al", "method": "These results are calculated by density functional theory, in the hybrid HSE06 unless a key names another functional. The film is modelled by 6 periodic cells, with no surface, which were chosen from 8 for a low energy, a wide gap and few dangling bonds. First the learned potential PET-MAD-S 1.6 quenched them from the melt at about 70 K/ps, with springs to keep hot anions from pairing. r²SCAN then aged each by keeping whichever of over 100 local disturbances lowered it, and r²SCAN+rVV10 relaxed it to zero stress. Plain r²SCAN then relaxed its atoms once more. Each site is a random Al atom of a cell. The film only relaxes about the defect, and isn't melted or annealed with it, so an impurity that was there during growth may be bonded otherwise. Our plane-wave PAW DFT code relaxed each charge at fixed volume and spin, first in r²SCAN (500 eV) from distorted starts and from the neighbouring charges' structures, and then in HSE06 (450 eV) from the best of those, at the k-point (¼, ¼, ¼), with Γ too for the band edges. Spin–orbit coupling and zero-point motion are left out. Charged cells have Kumagai and Oba's correction, and vertical levels that of Gake et al., both in our own code, with the film's dielectric constants from perturbation theory in r²SCAN, at Γ in one to three of its cells.", "known_error": "In our tests, mostly on vacancies, H and main-group guests in oxides and nitrides, a site's thermodynamic level in HSE06 moved by 0.05 eV in VASP at the same structures (root mean square), by 0.2 in a cell four times as large, and by 0.2 with 60% more starts, which moved a mean of six sites by 0.1. Most hardly moved, and a few by 1 eV or more. Those starts moved HSE06's vertical levels by 0.4 eV, and formation energies in both HSE06 and r²SCAN by 0.2, apart from two sites in Si₃N₄. Where we compared them, HSE06's gaps of such cells lay from about 1.5 eV under measured ones (SiO₂ and AlN) to about 1 over (Nb₂O₅), so whether a level near an edge is in a real film's gap isn't settled.", "check_against_measurements": "In HSE06, eleven vertical levels in amorphous oxides were 0.9 eV from measured absorption, photoemission and detrapping energies (root mean square), which misses our bar of 0.6, though an absorption also has the attraction that these leave out. The error in a change was 1.2 eV, against 2.1 for predicting none. HSE06's thermodynamic levels in two silicate glasses failed against redox potentials in melts: under 80% of pairs were in order, and changes were worse than predicting none. A melt compensates each charge and these cells don't, and the errors follow the defect's charge, by about 1 eV for each unit.", "warnings": ["Some of these results are doubtful; see the notes after them."], "definitions": "A level is the Fermi level at which two relaxed charges are equal in energy, whatever barrier lies between them. A vertical level keeps the atoms of its first charge, and has no attraction between electron and hole. Each method's edges are its own highest filled and lowest empty levels of the same cell with nothing added. They can be tail states, and they and the film's own traps can lie on the miscoordinated atoms that a fast quench leaves. U is the level at which a charge gains an electron less that at which it loses one. It is given only at sites where every carrier is on or beside the defect, and the spin on the Nb changes in both steps with no bond between anions made or broken, so its mean needn't be the difference of the mean levels. A carrier counts as spread if under about half of it lies in a sphere of 15 atoms' volume. So small a cell can't hold a shallow, hydrogen-like state. A state with no unpaired electron is spin-restricted. Each method has its own state of each charge, which is the lowest that it found, except that one with a spread carrier has to be 0.7 eV lower to count, and one with a carrier trapped elsewhere 0.5 eV. Charges that weren't tried can be lower, as the film itself can trap further carriers. A bond is any contact within 0.45 Å of the covalent radii's sum that no third atom bridges at over 80°. Formation energies have the Fermi level at the method's own valence edge, and exchange atoms with bcc Nb and fcc Al. They leave out what the glass itself gained, where undoing the defect shows a gain. If the Nb held all the change, its formal valence would be the charge plus 3. An atom's spin or share is that in its Voronoi cell.", "charges_tried": ["+2", "+1", "0", "−1"], "site": "4 of 6", "place_angstrom": [7.74, 8.17, 2.34], "bonds_of_the_Al_that_was_there_in_r2scan": "O at 1.73, O at 1.73, O at 1.77, O at 1.79 Å", "the_host_cells_atoms_by_number_of_bonds_in_r2scan": {"Al": {"4": 18, "5": 10}, "O": {"2": 32, "3": 38}, "Si": {"4": 14}}, "structure_before_relaxing_made_from_the_r2scan_host": {"lattice_angstrom": [[10.926, -0.213, -0.21], [-0.213, 11.129, -0.059], [-0.21, -0.06, 11.373]], "positions_angstrom": {"Al1": [10.0, 1.47, 10.23], "Al2": [3.69, 10.87, 7.32], "Al3": [9.95, 1.62, 2.02], "Al4": [9.82, 5.96, 1.42], "Al5": [5.88, 5.99, 9.34], "Al6": [1.77, 3.12, 2.97], "Al7": [2.98, 7.51, 5.76], "Al8": [1.18, 3.18, 8.48], "Al9": [6.6, 6.09, 1.2], "Al10": [0.77, 9.32, 4.86], "Al11": [3.62, 2.87, 5.67], "Al12": [2.98, 0.71, 4.6], "Al13": [1.22, 1.07, 0.78], "Al14": [10.4, 7.32, 9.22], "Al15": [5.35, 3.77, 0.96], "Al16": [4.93, 5.33, 3.99], "Al17": [-0.33, 4.64, 10.4], "Al18": [6.81, 1.08, 1.18], "Al19": [8.68, 5.69, 7.91], "Al20": [1.74, 6.27, 3.67], "Al21": [2.37, 0.58, 9.77], "Al22": [8.44, 3.48, 0.31], "Al23": [7.26, 8.4, 8.08], "Al24": [7.61, 3.24, 8.7], "Al25": [5.52, 8.25, 11.41], "Al26": [3.51, 3.66, 9.93], "Al27": [5.66, 2.2, 3.63], "O28": [5.34, 9.38, 4.23], "O29": [8.39, 2.62, 10.13], "O30": [2.82, 9.08, 6.75], "O31": [9.15, 1.38, 6.06], "O32": [2.52, 2.31, 9.28], "O33": [1.54, 7.72, 4.74], "O34": [0.38, 2.98, 6.96], "O35": [2.25, 2.08, 1.72], "O36": [2.45, 2.41, 4.42], "O37": [8.39, 6.2, 6.28], "O38": [10.24, 5.56, 8.85], "O39": [7.21, 1.9, 4.26], "O40": [5.42, 5.12, 2.27], "O41": [2.62, 6.77, 0.73], "O42": [5.22, 10.34, 6.67], "O43": [9.47, 3.7, 5.05], "O44": [3.12, 6.6, 7.2], "O45": [8.81, 3.63, 7.47], "O46": [6.91, 8.36, 6.22], "O47": [1.99, 10.75, 8.23], "O48": [2.98, 0.13, 0.08], "O49": [5.92, 7.44, 8.49], "O50": [1.88, 10.49, 4.3], "O51": [1.28, 4.69, 0.01], "O52": [6.09, 6.08, 5.01], "O53": [2.08, 4.69, 8.91], "O54": [3.59, 1.15, 6.25], "O55": [0.25, 9.55, 6.5], "O56": [8.29, 6.78, 1.36], "O57": [5.67, 6.51, 10.99], "O58": [0.54, 6.9, 2.2], "O59": [9.47, 4.91, 2.76], "O60": [1.68, 9.13, 0.89], "O61": [0.85, 8.37, 8.78], "O62": [3.99, 8.98, 11.11], "O63": [0.04, 0.26, 2.01], "O64": [6.2, 10.88, 2.12], "O65": [6.89, 9.19, 10.92], "O66": [9.0, 0.02, 10.45], "O67": [-0.01, 2.99, 3.23], "O68": [3.73, 9.89, 2.17], "O69": [4.34, 0.44, 9.05], "O70": [3.47, 6.31, 4.38], "O71": [5.65, 2.29, 1.85], "O72": [9.34, 0.54, 3.49], "O73": [4.63, 0.71, 3.82], "O74": [8.29, 2.04, 1.42], "O75": [6.45, 0.58, 10.73], "O76": [9.64, 4.75, 0.12], "O77": [10.66, 2.08, 0.48], "O78": [7.29, 4.99, 8.88], "O79": [7.94, 7.64, 3.97], "O80": [6.95, 4.37, 0.49], "O81": [-0.22, 7.35, 11.19], "O82": [8.76, 7.52, 8.55], "O83": [-0.18, 3.1, 9.56], "O84": [0.68, 0.74, 10.4], "O85": [4.88, 2.62, 10.56], "O86": [8.56, 9.61, 1.85], "O87": [3.31, 4.0, 6.83], "O88": [7.45, 10.6, 5.13], "O89": [3.81, 4.4, 0.23], "O90": [4.84, 3.52, 4.49], "O91": [6.32, 2.11, 8.43], "O92": [10.36, 9.16, 3.6], "O93": [4.47, 4.92, 8.95], "O94": [2.35, 4.79, 2.47], "O95": [0.8, 5.05, 4.48], "O96": [7.27, 10.08, 8.53], "O97": [6.11, 7.85, 1.74], "Si98": [10.36, 4.15, 3.81], "Si99": [7.41, 10.44, 10.08], "Si100": [6.18, 9.73, 5.6], "Si101": [4.96, 10.42, 3.03], "Si102": [5.49, 1.43, 9.61], "Si103": [7.39, 6.96, 5.29], "Si104": [1.37, 9.35, 7.61], "Si105": [8.31, 0.87, 4.78], "Si106": [9.75, 2.86, 6.38], "Si107": [3.23, 5.19, 7.86], "Si108": [9.76, 10.24, 2.66], "Si109": [2.5, 5.15, 0.87], "Si110": [3.16, 9.81, 0.66], "Si111": [1.21, 7.61, 0.85], "Nb112": [7.74, 8.17, 2.34]}}, "gap_in_hse06_ev": 5.76, "gap_in_r2scan_ev": 4.61, "levels": [{"charges": "+2/+1", "above_valence_edge_in_hse06_ev": 3.03, "below_conduction_edge_in_hse06_ev": 2.72, "above_valence_edge_in_r2scan_ev": 2.31}, {"charges": "+1/0", "above_valence_edge_in_hse06_ev": 4.53, "below_conduction_edge_in_hse06_ev": 1.23, "above_valence_edge_in_r2scan_ev": 3.5}, {"charges": "0/−1", "above_valence_edge_in_hse06_ev": 4.39, "below_conduction_edge_in_hse06_ev": 1.37, "above_valence_edge_in_r2scan_ev": 3.64}, {"charges": "+1/−1", "above_valence_edge_in_hse06_ev": 4.46, "below_conduction_edge_in_hse06_ev": 1.3, "above_valence_edge_in_r2scan_ev": 3.57}], "vertical_levels": [{"from_charge": "+2", "to_charge": "+1", "above_valence_edge_in_hse06_ev": 4.55, "below_conduction_edge_in_hse06_ev": 1.21}, {"from_charge": "+1", "to_charge": "+2", "above_valence_edge_in_hse06_ev": 1.68, "below_conduction_edge_in_hse06_ev": 4.08}, {"from_charge": "+1", "to_charge": "0", "above_valence_edge_in_hse06_ev": 5.81, "below_conduction_edge_in_hse06_ev": -0.05, "notes_on_hse06": ["Here it lies within the conduction band."]}, {"from_charge": "0", "to_charge": "+1", "above_valence_edge_in_hse06_ev": 3.21, "below_conduction_edge_in_hse06_ev": 2.55}, {"from_charge": "−1", "to_charge": "0", "above_valence_edge_in_hse06_ev": 3.26, "below_conduction_edge_in_hse06_ev": 2.5}], "u_by_charge_in_hse06_ev": {"+1": 1.5, "0": -0.15}, "states_in_hse06": [{"charge": "+2", "unpaired_electrons": 0, "lowest_of_the_charges_tried_at_fermi_levels": "below 3.03 eV", "formation_energy_in_r2scan_ev": -2.26, "correction_included_in_hse06_ev": 1.48, "bonds_of_the_added_Nb": "O at 1.79, O at 1.86, O at 1.89, O at 1.90 Å", "unpaired_electrons_tried_in_either_method": [0], "starts": {"HSE06": 1, "r²SCAN": 7}, "largest_force_ev_per_angstrom": 0.031, "relaxed_positions_of_atoms_that_moved_over_0.15_angstrom": {"Al25": [5.49, 8.23, 10.6], "O49": [5.91, 7.61, 8.88], "O59": [9.52, 5.12, 2.78], "O62": [3.99, 9.0, 10.9], "O63": [0.17, 0.39, 2.1], "O64": [6.3, 10.78, 2.18], "O68": [3.84, 9.83, 2.05], "O86": [8.72, 9.83, 1.74], "O97": [6.01, 7.77, 1.87], "Si108": [9.91, 10.38, 2.71], "Nb112": [7.65, 8.37, 2.28]}}, {"charge": "+1", "unpaired_electrons": 1, "carriers": "on or beside the defect", "lowest_of_the_charges_tried_at_fermi_levels": "above 3.03 eV and below 4.46 eV", "formation_energy_in_r2scan_ev": 0.05, "correction_included_in_hse06_ev": 0.46, "bonds_of_the_added_Nb": "O at 1.87, O at 1.92, O at 2.02, O at 2.04, O at 2.44, O at 2.47 Å", "atoms_with_most_spin": [{"atom": "Nb112", "spin": 0.8}], "other_minima": [{"uncorrected_energy_over_this_in_hse06_ev": 0.08, "unpaired_electrons": 1}], "unpaired_electrons_tried_in_either_method": [1], "starts": {"HSE06": 2, "r²SCAN": 9}, "largest_force_ev_per_angstrom": 0.029, "relaxed_positions_of_atoms_that_moved_over_0.15_angstrom": {"Al25": [5.48, 8.12, 10.91], "O35": [2.34, 2.21, 1.63], "O49": [5.91, 7.63, 8.99], "O57": [5.6, 6.31, 11.0], "O62": [3.97, 8.97, 10.93], "O63": [0.26, 0.41, 2.15], "O64": [6.32, 10.74, 2.21], "O65": [6.92, 9.21, 11.13], "O79": [7.75, 7.8, 3.91], "O86": [8.84, 9.9, 1.65], "O96": [7.2, 10.05, 8.67], "O97": [5.9, 7.84, 1.51], "Si108": [9.95, 10.37, 2.7], "Nb112": [7.52, 8.58, 2.07]}}, {"charge": "0", "unpaired_electrons": 2, "carriers": "on or beside the defect", "formation_energy_in_r2scan_ev": 3.55, "bonds_of_the_added_Nb": "O at 2.02, O at 2.02, O at 2.03, O at 2.11, O at 2.55, O at 2.57 Å", "atoms_with_most_spin": [{"atom": "Nb112", "spin": 1.57}], "other_minima": [{"uncorrected_energy_over_this_in_hse06_ev": 0.01, "unpaired_electrons": 0}], "unpaired_electrons_tried_in_either_method": [0, 2], "starts": {"HSE06": 2, "r²SCAN": 16}, "largest_force_ev_per_angstrom": 0.021, "relaxed_positions_of_atoms_that_moved_over_0.15_angstrom": {"Al25": [5.41, 8.17, 11.3], "O35": [2.36, 2.28, 1.57], "O59": [9.44, 5.0, 2.9], "O63": [0.34, 0.49, 2.2], "O64": [6.33, 10.81, 2.24], "O65": [6.86, 9.2, 11.15], "O67": [0.05, 3.12, 3.19], "O72": [9.47, 0.65, 3.58], "O86": [8.85, 10.12, 1.58], "O96": [7.16, 9.98, 8.68], "O97": [5.89, 7.77, 1.64], "Si108": [9.96, 10.45, 2.65], "Nb112": [7.65, 8.61, 2.17]}}, {"charge": "−1", "unpaired_electrons": 1, "carriers": "on or beside the defect", "lowest_of_the_charges_tried_at_fermi_levels": "above 4.46 eV", "formation_energy_in_r2scan_ev": 7.19, "correction_included_in_hse06_ev": 0.01, "bonds_of_the_added_Nb": "O at 1.94, O at 1.96, O at 2.00, O at 2.19, O at 2.36, Si at 2.58, O at 2.60 Å", "atoms_with_most_spin": [{"atom": "Nb112", "spin": 0.81}], "other_minima": [{"uncorrected_energy_over_this_in_hse06_ev": 1.2, "unpaired_electrons": 1, "carriers": "some trapped elsewhere in the film"}], "unpaired_electrons_tried_in_either_method": [1, 3], "starts": {"HSE06": 2, "r²SCAN": 23}, "largest_force_ev_per_angstrom": 0.048, "relaxed_positions_of_atoms_that_moved_over_0.15_angstrom": {"Al1": [9.93, 1.59, 10.3], "Al4": [9.62, 6.04, 1.61], "Al6": [1.83, 2.99, 2.9], "Al7": [3.44, 7.69, 5.65], "Al10": [0.95, 9.22, 4.73], "Al12": [3.2, 0.56, 4.49], "Al16": [5.09, 5.16, 4.06], "Al17": [-0.35, 4.81, 10.46], "Al18": [6.91, 1.2, 1.12], "Al20": [1.96, 6.11, 3.89], "Al21": [2.25, 0.66, 9.67], "Al23": [7.31, 8.43, 8.26], "Al25": [5.39, 8.09, 10.95], "Al27": [5.74, 2.03, 3.62], "O28": [4.85, 8.61, 5.09], "O31": [9.07, 1.16, 6.08], "O33": [1.88, 7.71, 4.67], "O34": [0.3, 2.78, 7.05], "O35": [2.31, 2.1, 1.55], "O36": [2.61, 2.26, 4.28], "O37": [8.58, 6.23, 6.18], "O41": [2.57, 6.77, 0.94], "O42": [5.34, 10.35, 6.96], "O43": [9.51, 3.5, 5.05], "O44": [3.39, 6.62, 7.07], "O46": [6.97, 8.24, 6.47], "O47": [1.9, 10.86, 8.13], "O48": [2.81, 0.07, -0.09], "O49": [5.94, 7.65, 9.01], "O50": [2.0, 10.42, 4.14], "O52": [6.25, 5.88, 5.11], "O53": [2.05, 4.78, 8.76], "O54": [3.7, 1.06, 6.17], "O55": [0.34, 9.53, 6.33], "O56": [8.05, 6.79, 1.52], "O57": [5.52, 6.25, 10.93], "O58": [0.3, 6.99, 2.12], "O61": [0.84, 8.44, 8.64], "O62": [3.84, 8.9, 10.82], "O64": [6.54, 10.93, 2.03], "O65": [6.77, 9.26, 11.12], "O66": [8.89, 0.16, 10.72], "O68": [3.95, 10.17, 1.8], "O70": [3.63, 6.06, 4.42], "O72": [9.34, 0.37, 3.53], "O73": [4.86, 0.47, 3.79], "O74": [8.35, 2.16, 1.49], "O76": [9.6, 4.91, 0.18], "O78": [7.27, 5.05, 8.71], "O79": [7.64, 7.8, 4.01], "O81": [-0.05, 7.35, 11.0], "O83": [-0.25, 3.24, 9.63], "O84": [0.55, 0.83, 10.33], "O86": [8.84, 9.59, 1.64], "O87": [3.24, 3.97, 6.69], "O88": [7.16, 10.42, 5.07], "O90": [4.97, 3.36, 4.52], "O92": [10.48, 9.07, 3.53], "O96": [7.42, 10.08, 8.73], "O97": [5.75, 7.74, 1.42], "Si99": [7.38, 10.49, 10.27], "Si100": [6.0, 9.49, 5.81], "Si101": [5.23, 10.22, 2.8], "Si105": [8.23, 0.62, 4.79], "Si106": [9.69, 2.65, 6.39], "Si107": [3.25, 5.2, 7.69], "Si108": [9.92, 10.2, 2.63], "Si110": [3.14, 9.79, 0.47], "Nb112": [7.24, 8.69, 2.26]}}], "notes_on_the_results": {"warnings": ["HSE06 often shares a hole between two O in silica, as at five of our six sites of Al there, where spin resonance finds it on one."]}}